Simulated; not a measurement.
{"formula": "YScH2Br4", "space_group": "P-6m2", "property": "relaxed structure and formation energy", "method": {"name": "r²SCAN+rVV10", "program": "dft", "known_error": "On layered crystals in our tests, it missed measured formation enthalpies by 0.08 eV per atom and volumes by 1.9% on average. Its competing phases and elements may have used any of our builds. Put on one zero, their energies agreed within 0.13 meV per atom in nine of ten, but about one magnetic run in fifty ended in another state."}, "notes": ["A learned potential took the relaxation's first steps, and DFT finished it. No distortion of lower symmetry was looked for, except any that an order of spins or orbitals brings, so the crystal may be unstable against one.", "The hull is built from a list of measured and predicted phases of these elements, in the same method. Most of those were relaxed by a learned potential and then loosely by DFT, which in a few left the potential's cell as it was.", "In our tests the cohesive energies of 22 transition metals missed by 0.4 eV per atom on average, and a compound carries its elements' errors in proportion.", "The formation energy leaves out zero-point energy, which matters with so much hydrogen.", "A label such as H1 counts that element's sites, in the structure's order.", "Our list of phases has no other structure of this formula, so none was compared.", "The gap of a halide in r²SCAN+rVV10 is typically 25 to 35% too narrow, by our tests."], "structure": {"cell": {"a": 3.706, "c": 13.917}, "sites": [["Y", "1a", 0, 0, 0], ["Sc", "1b", 0, 0, 0.5], ["H", "1c", "1/3", "2/3", 0], ["H", "1f", "2/3", "1/3", 0.5], ["Br", "2h", "1/3", "2/3", 0.3703], ["Br", "2i", "2/3", "1/3", 0.1397]], "relaxed_in": "r²SCAN+rVV10", "before_relaxation": {"source": "a calculated one from the Open Quantum Materials Database", "space_group": "P-6m2", "cell": {"a": 3.727, "c": 14.639}, "sites": [["Y", "1a", 0, 0, 0], ["Sc", "1b", 0, 0, 0.5], ["H", "1c", "1/3", "2/3", 0], ["H", "1f", "2/3", "1/3", 0.5], ["Br", "2h", "1/3", "2/3", 0.3765], ["Br", "2i", "2/3", "1/3", 0.1334]]}}, "values": {"formation_energy_eV_per_atom": -1.626, "energy_above_hull_meV_per_atom": 17, "cohesive_energy_eV_per_atom": 4.02, "band_gap_eV": 3.06, "gap_is_direct": true, "least_direct_gap_eV": 3.06, "density_g_per_cm3": 4.57, "volume_Å3_per_atom": 20.69, "magnetic_order": "none", "dimensions_of_bonding": 2, "is_polar": false, "nearest_neighbours_Å": {"Sc–H": 2.14, "Y–H": 2.14, "Sc–Br": 2.8, "Y–Br": 2.89}, "neighbours": {"Y": "3 H at 2.14 Å and 6 Br at 2.89 Å [YH₃Br₆ tricapped trigonal prism]", "Sc": "3 H at 2.14 Å and 6 Br at 2.80 Å", "H1": "3 Y at 2.14 Å", "H2": "3 Sc at 2.14 Å", "Br1": "3 Sc at 2.80 Å", "Br2": "3 Y at 2.89 Å"}, "shortest_distances_of_other_pairs_Å": {"Y–Y": 3.71, "Sc–Sc": 3.71}, "lowest_mixture_of_other_formulas": [{"formula": "ScHBr2", "space_group": "P6_3/mmc", "share_of_atoms": 0.5, "formation_energy_eV_per_atom": -1.528, "structure_is_from": "OQMD"}, {"formula": "YHBr2", "space_group": "P6_3/mmc", "share_of_atoms": 0.5, "formation_energy_eV_per_atom": -1.758, "structure_is_by_analogy": true}], "energy_above_that_mixture_meV_per_atom": 17}, "notes_on_the_results": {"notes": ["Through its 3 H and 6 Br, Y shares faces with 6 Y. Through its 3 H and 6 Br, Sc shares faces with 6 Sc.", "The strongest bonds, judged by their lengths, form layers, and the shortest contact between those is Br–Br at 3.86 Å.", "The formation energy is relative to hcp Y (ferromagnetic in r²SCAN+rVV10, unlike the real metal; the moments lower that metal by about 40 meV per Y atom), hcp Sc (ferromagnetic in r²SCAN+rVV10, unlike the real metal; the moments lower that metal by about 40 meV per Sc atom), H₂ molecules and solid Br₂.", "No moments survive from a start with parallel spins.", "The band gap is direct, at Γ."]}, "run_times": {"relaxation_and_ground_state": ["The learned potential PET-MAD, first guess at the structure, which DFT may not use (8 atoms): 11 s on 4 vCPUs (AMD EPYC).", "r²SCAN+rVV10 single point (8 atoms, 72 k-points, spin-polarised): 13 s on 4 vCPUs (Intel Xeon).", "r²SCAN+rVV10 relaxation (8 atoms, 72 k-points, 6 steps): 11 s on 4 vCPUs (Intel Xeon).", "r²SCAN+rVV10 relaxation (8 atoms, 300 k-points, 4 steps): 7 s on 16 vCPUs (Intel Xeon).", "r²SCAN+rVV10 single point with band energies, 2 runs (8 atoms, 72 k-points): 6 s (bands at 11 k-points) and 13 s (bands at 56 k-points) on 4 vCPUs.", "Together these used 5.5 vCPU-minutes."]}}